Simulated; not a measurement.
{"formula": "Ca2PtSn3", "space_group": "Cm", "property": "electric field gradients and quadrupole couplings", "method": {"name": "r²SCAN", "program": "dft", "known_error": "These runs use's own PAW data, which differ from the ground state's."}, "notes": ["The gradients are for atoms at rest. Vzz is the tensor's principal value of largest size. A coupling is the size of eQVzz/h, for the isotope's tabulated quadrupole moment Q (Stone, IAEA, INDC(NDS)-0833, 2021). A site's number counts its element's sites in the structure's order.", "Spin–orbit coupling is left out, which can move the gradients at and beside Pt and Sn. In our tests it moved some heavy elements' by next to nothing, and Bi's in Bi₂Se₃ by over half.", "We haven't compared a gradient at Pt with measurement, so the known error doesn't cover it."], "caution": "Some of these results are doubtful; see the notes after them.", "values": {"sites": {"Ca1": {"Vzz_1e21_V_per_m2": -0.8, "asymmetry": 0.39, "isotope": "43Ca", "quadrupole_coupling_size_MHz": 0.79, "highest_NQR_line_MHz": 0.167}, "Ca2": {"Vzz_1e21_V_per_m2": -2.39, "asymmetry": 0.81, "isotope": "43Ca", "quadrupole_coupling_size_MHz": 2.36, "highest_NQR_line_MHz": 0.47}, "Pt": {"Vzz_1e21_V_per_m2": -6.32, "asymmetry": 0.49, "Vzz_axis": "along b"}, "Sn1": {"Vzz_1e21_V_per_m2": 12.5, "asymmetry": 0.41}, "Sn2": {"Vzz_1e21_V_per_m2": 9.97, "asymmetry": 0.71}, "Sn3": {"Vzz_1e21_V_per_m2": 20.8, "asymmetry": 0.97}}}, "structure": {"cell": {"a": 10.955, "b": 4.852, "c": 7.659, "beta": 131.95}, "sites": [["Ca", "2a", 0, 0, 0], ["Ca", "2a", 0.1089, 0, 0.6068], ["Pt", "2a", 0.3668, 0, 0.5627], ["Sn", "2a", 0.3801, 0, 0.2157], ["Sn", "2a", 0.6796, 0, 0.9569], ["Sn", "2a", 0.7256, 0, 0.4077]], "relaxed_in": "r²SCAN", "starting_structure": "a calculated one from the Alexandria database"}, "ground_state": {"method": "r²SCAN", "program": "dft", "energy_above_hull_meV_per_atom": 66, "magnetic_order": "none"}, "notes_on_the_results": {"notes": ["By Löwdin's projections in the DFT code, Pt's d orbitals hold 9.13 electrons, and dxy + dx²−y² − (dxz + dyz)/2 − dz² is +0.04, with z along the axis of Vzz. These counts move charge from anions to cations, so they compare only between sites with like neighbours, and to about 0.03 electron. A positive imbalance makes Vzz more positive, but uneven p orbitals, which aren't counted, often outweigh it.", "The gradient at Pt is what is left of large parts that cancel.", "At Ca1, Ca2, Sn1, Sn2 and Sn3, a coarser mesh of k-points may change the gradient by up to a quarter, or by 0.04 × 10²¹ V/m² where it is small.", "Where the asymmetry is near 1, Vzz's sign and axis say little."]}, "run_times": {"this_property": ["r²SCAN single point with electric field gradients (6 atoms, 2,808 k-points): 48 s on 16 vCPUs (Intel Xeon).", "r²SCAN single point with electric field gradients on a coarser k-mesh as a check (6 atoms, 1,296 k-points): 2.0 min on 4 vCPUs (Intel Xeon).", "r²SCAN single point (6 atoms, 576 k-points): 47 s on 4 vCPUs (AMD EPYC).", "Together these used 24 vCPU-minutes."]}}